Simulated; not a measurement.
{"formula": "Ca3Zn2Sn", "space_group": "Cmmm", "property": "Mössbauer parameters", "of": {"nucleus": "119Sn"}, "method": {"name": "r²SCAN", "program": "dft", "known_error": "In our tests its isomer shifts missed 27 measured ones by 0.12 mm/s on average, and its splittings were typically a quarter off, and too large for tin(II)."}, "notes": ["The parameters are for atoms at rest. Velocities are for the γ ray of 23.87 keV. The splitting has the sign of eQVzz, for the excited level's tabulated quadrupole moment Q of −132 mb (Stone, IAEA, INDC(NDS)-0833, 2021).", "The isomer shift is against CaSnO₃ or SnO₂, from the density at the nucleus by a straight line that is fitted to the measured shifts of 27 sites. How well it ranks similar crystals hasn't been tested.", "Spin–orbit coupling is left out, which can move the gradients at and beside Sn. In our tests it moved some heavy elements' by next to nothing, and Bi's in Bi₂Se₃ by over half."], "values": {"sites": {"Sn": {"isomer_shift_mm_per_s": 2.13, "quadrupole_splitting_mm_per_s": -0.65, "Vzz_1e21_V_per_m2": 7.53, "asymmetry": 0.48, "Vzz_axis": "along c"}}}, "structure": {"cell": {"a": 5.257, "b": 15.8, "c": 3.721}, "sites": [["Ca", "2a", 0, 0, 0], ["Ca", "4i", 0, 0.3292, 0], ["Zn", "4j", 0, 0.1689, 0.5], ["Sn", "2c", 0.5, 0, 0.5]], "relaxed_in": "r²SCAN", "starting_structure": "a calculated one from the Alexandria database"}, "ground_state": {"method": "r²SCAN", "program": "dft", "energy_above_hull_meV_per_atom": 138, "magnetic_order": "none"}, "notes_on_the_results": {"notes": ["At Sn, a coarser mesh of k-points changes the quadrupole splitting by 0.04 mm/s.", "By Löwdin's projections, Sn's valence shell holds 1.50 s and 3.37 p electrons, of which the p orbital along the axis of Vzz holds 0.97 electrons, and the two across it 1.20 each on average. These counts move charge from anions to cations, so they compare only between sites with like neighbours, and to about 0.03 electron. In our tests such counts followed large changes of a gradient, but not always those of about 10%. In a few test crystals an s electron was worth about +3.6 mm/s of shift, and a p electron −0.4."]}, "run_times": {"this_property": ["r²SCAN single point with electric field gradients (6 atoms, 2,688 k-points): 16 s on 16 vCPUs (AMD EPYC).", "r²SCAN single point with electric field gradients (6 atoms, 1,188 k-points): 23 s on 4 vCPUs (AMD EPYC).", "r²SCAN single point (6 atoms, 560 k-points): 29 s on 4 vCPUs (Intel Xeon).", "Together these used 7.7 vCPU-minutes."]}}